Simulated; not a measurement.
{"formula": "Sc4CoAl", "space_group": "F-43m", "property": "electric field gradients and quadrupole couplings", "method": {"name": "r²SCAN", "program": "dft", "known_error": "In our tests on 74 crystals, none a known magnet or with a U, 83 quadrupole couplings lay typically 10% from the measured ones, but small ones can be far off, and in four salts with nearly degenerate d orbitals Fe's Mössbauer splittings were mostly 1.6 to 3 times too large."}, "notes": ["The gradients are for atoms at rest. Vzz is the tensor's principal value of largest size. A coupling is the size of eQVzz/h, for the isotope's tabulated quadrupole moment Q (Stone, IAEA, INDC(NDS)-0833, 2021). A site's number counts its element's sites in the structure's order.", "The gradients are those of the magnetic state, whose order, uneven filling of the orbitals or slight distortion can give a site a gradient or an asymmetry that the structure's symmetry forbids. Where it makes a site's atoms differ, the largest is given. An NQR line leaves out the hyperfine field of that order, which would split it.", "The remaining notes are on the crystal's structure and ground state.", "r²SCAN puts the magnetic metals Cr, Fe and Co too low in energy beside many of their compounds, so one that has been made can seem unstable, most of all where that element is among its competing phases."], "caution": "Some of these results are doubtful; see the notes after them.", "values": {"sites": {"Sc1": {"Vzz_1e21_V_per_m2": 0.17, "asymmetry": 0.0, "isotope": "45Sc", "quadrupole_coupling_size_MHz": 0.913, "highest_NQR_line_MHz": 0.196}, "Sc2": {"Vzz_1e21_V_per_m2": 0.87, "asymmetry": 0.32, "isotope": "45Sc", "quadrupole_coupling_size_MHz": 4.63, "highest_NQR_line_MHz": 0.981}, "Sc3": {"Vzz_1e21_V_per_m2": -2.46, "asymmetry": 0.34, "isotope": "45Sc", "quadrupole_coupling_size_MHz": 13.1, "highest_NQR_line_MHz": 2.78}, "Co": {"Vzz_1e21_V_per_m2": 5.95, "asymmetry": 0.0, "isotope": "59Co", "quadrupole_coupling_size_MHz": 60.4, "highest_NQR_line_MHz": 12.9}, "Al": {"Vzz_1e21_V_per_m2": 1.02, "asymmetry": 0.0, "Vzz_axis": "along ⟨111⟩", "isotope": "27Al", "quadrupole_coupling_size_MHz": 3.6, "highest_NQR_line_MHz": 1.08}}}, "structure": {"cell": {"a": 12.419}, "sites": [["Sc", "16e", 0.1, 0.1, 0.1], ["Sc", "24f", 0.3101, 0, 0], ["Sc", "24g", 0.5579, 0.25, 0.25], ["Co", "16e", 0.8908, 0.8908, 0.8908], ["Al", "16e", 0.3297, 0.3297, 0.3297]], "relaxed_in": "r²SCAN", "starting_structure": "a calculated one from the Alexandria database"}, "ground_state": {"method": "r²SCAN", "program": "dft", "energy_above_hull_meV_per_atom": 13, "magnetic_order": "ferrimagnetic", "kind_of_order_is_decided_in_this_method": false}, "notes_on_the_results": {"notes": ["Among the atoms of Al, Vzz lies along 4 different directions.", "By Löwdin's projections, Al's p orbital along the axis of Vzz holds 0.83 electrons, and the two across it 0.97 each on average. These counts move charge from anions to cations, so they compare only between sites with like neighbours, and to about 0.03 electron. In our tests an imbalance of under 0.2 electron followed the gradient poorly.", "At Sc1, Sc2, Sc3 and Co, a coarser mesh of k-points may change the gradient by up to a quarter, or by 0.04 × 10²¹ V/m² where it is small.", "The remaining notes are on the crystal's structure and ground state.", "The magnetic order is undecided, since the lowest states are too close to rank with confidence. DFT often gives a metal weak moments that the real one lacks, so this one's may not be real."]}, "run_times": {"this_property": ["r²SCAN single point with electric field gradients, 2 runs (24 atoms, spin-polarised): 73 s (6×6×6 k-mesh) and 83 s (432 k-points) on 16 vCPUs (AMD EPYC).", "r²SCAN single point (24 atoms, 6×6×6 k-mesh, spin-polarised): 79 s on 16 vCPUs (AMD EPYC).", "Together these used 63 vCPU-minutes."]}}